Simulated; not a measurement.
{"formula": "Ba(OH)Br·2H2O", "space_group": "P4/nmm", "property": "effective masses", "method": {"name": "r²SCAN+rVV10 without spin–orbit coupling or phonons, as the bare bands' conductivity masses, averaged over each edge's carriers at 300 K", "program": "The DFT code and BoltzTraP2 26.3.1", "known_error": "We have no test on bands as narrow as its holes', whose masses depend strongly on the functional, and whose real carriers often hop as small polarons, while in our tests the electrons' masses of 12 semiconductors were 8% off HSE06's."}, "notes": ["A carrier's mass is the harmonic mean over directions.", "The distance to the next band is the least at one k-point, among the states within 0.1 eV of the edge.", "Coordinates of k are in the reciprocal axes of the conventional cell.", "The remaining notes are on the crystal's structure and ground state.", "The gap in r²SCAN+rVV10 is typically 20 to 30% too narrow, by our tests."], "structure": {"origin_choice": 2, "cell": {"a": 4.551, "c": 11.561}, "sites": [["Ba", "2c", 0.25, 0.25, 0.1933], ["O", "2c", 0.25, 0.25, 0.5614], ["O", "4f", 0.75, 0.25, 0.331], ["H", "2c", 0.25, 0.25, 0.4783], ["H", "8i", 0.25, 0.5707, 0.6178], ["Br", "2c", 0.25, 0.25, 0.9015]], "relaxed_in": "r²SCAN+rVV10", "starting_structure": "a measured one, of the deuterated compound, from the Crystallography Open Database"}, "values": {"electron_mass_mₑ": 0.67, "electron_masses_by_direction_mₑ": {"in the ab plane": 0.47, "along c": 5.8}, "electron_density_of_states_mass_mₑ": 0.9, "effective_density_of_conduction_states_at_300_K_per_cm3": 2.1e+19, "conduction_bottom_at": "Γ", "distance_to_the_next_conduction_band_eV": 0.15, "hole_mass_mₑ": 5.0, "hole_masses_by_direction_mₑ": {"in the ab plane": 4.8, "along c": 5.5}, "hole_density_of_states_mass_mₑ": 8.7, "effective_density_of_valence_states_at_300_K_per_cm3": 6.5e+20, "valence_top_at": "near k = (0.11, 0.11, 0.5)", "distance_to_the_next_valence_band_eV": 0.0}, "ground_state": {"method": "r²SCAN+rVV10", "program": "dft", "energy_above_hull_meV_per_atom": 0, "magnetic_order": "none"}, "notes_on_the_results": {"notes": ["The valence band comes within 0.02 eV of its top at Γ too."]}, "run_times": {"this_property": ["r²SCAN+rVV10 single point with band energies, 5 runs (20 atoms, 36 k-points): from 6 s (bands at 40 k-points) to 16 s (bands at 320 k-points) on 16 vCPUs (AMD EPYC), summing to 49 s.", "r²SCAN+rVV10 single point with band energies (20 atoms, 36 k-points, bands at 1 k-point): 7 s on 4 vCPUs (AMD EPYC).", "BoltzTraP2, band interpolation and Boltzmann transport (20 atoms, 9 bands, 330 irreducible k-points): 5 s on 4 vCPUs (Intel Xeon).", "Together these used 14 vCPU-minutes."]}}